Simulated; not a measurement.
{"formula": "Ca5MgBr12", "space_group": "C2/m", "property": "effective masses", "method": {"name": "r²SCAN+rVV10 without spin–orbit coupling or phonons, as the bare bands' conductivity masses, averaged over each edge's carriers at 300 K", "program": "The DFT code and BoltzTraP2 26.3.1", "known_error": "In our tests against HSE06 with spin–orbit coupling, r²SCAN's mean masses were 8% off for the electrons of 12 semiconductors and 13% off for the holes of nine, which were mostly too light."}, "notes": ["The layers lie in the ab plane.", "A carrier's mass is the harmonic mean over directions.", "The distance to the next band is the least at one k-point, among the states within 0.1 eV of the edge.", "The calculated cell is nearly 3 copies of a smaller one. That folds the bands, so the next band can be the same one, brought from another wavevector.", "The remaining notes are on the crystal's structure and ground state.", "The gap of a halide in r²SCAN+rVV10 is typically 25 to 35% too narrow, by our tests."], "structure": {"cell": {"a": 7.199, "b": 12.469, "c": 12.741, "beta": 100.85}, "sites": [["Ca", "2a", 0, 0, 0], ["Ca", "4g", 0, 0.3332, 0], ["Ca", "4h", 0, 0.1667, 0.5], ["Mg", "2d", 0, 0.5, 0.5], ["Br", "4i", 0.2279, 0, 0.6207], ["Br", "4i", 0.3751, 0, 0.1261], ["Br", "8j", 0.1964, 0.3438, 0.6207], ["Br", "8j", 0.124, 0.1668, 0.8722]], "relaxed_in": "r²SCAN+rVV10", "starting_structure": "a calculated one from the Alexandria database"}, "values": {"electron_mass_mₑ": 1.2, "electron_masses_by_direction_mₑ": {"along a": 0.8, "along b": 0.8, "normal to the ab plane": 13}, "electron_mass_within_layers_mₑ": 0.8, "electron_density_of_states_mass_mₑ": 3.5, "effective_density_of_conduction_states_at_300_K_per_cm3": 1.7e+20, "distance_to_the_next_conduction_band_eV": 0.07, "hole_mass_mₑ": 1.2, "hole_masses_by_direction_mₑ": {"normal to the ab plane": 0.58, "along a": 2.8, "along b": 2.8}, "hole_mass_within_layers_mₑ": 2.8, "hole_density_of_states_mass_mₑ": 1.6, "effective_density_of_valence_states_at_300_K_per_cm3": 5.1e+19, "distance_to_the_next_valence_band_eV": 0.29}, "ground_state": {"method": "r²SCAN+rVV10", "program": "dft", "energy_above_hull_meV_per_atom": 8, "magnetic_order": "none"}, "run_times": {"this_property": ["r²SCAN+rVV10 single point with band energies, 6 runs (18 atoms, 24 k-points): from 13 s (bands at 259 k-points) to 64 s (bands at 320 k-points) on 16 vCPUs, summing to 3.4 min.", "BoltzTraP2, band interpolation and Boltzmann transport (18 atoms, 9 bands, 531 irreducible k-points): 13 s on 4 vCPUs (AMD EPYC).", "Together these used 56 vCPU-minutes."]}}